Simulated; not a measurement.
{"formula": "CsKTeO3", "space_group": "P-3m1", "property": "Bader charges", "method": {"name": "r²SCAN, with Bader's analysis of the density", "program": "our DFT code", "known_error": "In our tests on over 100 crystals, our DFT code's and VASP's mean charges of an element differed by 0.01 e in the median, and by about 0.3 e at most, in perchlorates, where our DFT code's match a calculation with all the electrons."}, "notes": ["A Bader charge is not an oxidation state: in a salt it's usually smaller, and in an alloy it also counts how the atoms share the space.", "Our own script averages the atoms' charges, and gives any maximum of the density on a bond between two like atoms of a non-metal or metalloid to those atoms.", "The values leave out spin–orbit coupling.", "The remaining notes are on the crystal's structure and ground state.", "The gap in r²SCAN is typically 20 to 30% too narrow, by our tests."], "values": {"mean_charges_e": {"Cs": 0.85, "K": 0.87, "Te": 2.11, "O": -1.28}, "mean_basin_volumes_Å3": {"Cs": 34.7, "K": 19.9, "Te": 24.8, "O": 18.8}}, "structure": {"cell": {"a": 6.436, "c": 7.566}, "sites": [["Cs", "2d", "1/3", "2/3", 0.1382], ["K", "1a", 0, 0, 0], ["K", "1b", 0, 0, 0.5], ["Te", "2d", "1/3", "2/3", 0.6518], ["O", "6i", 0.1843, 0.8157, 0.7624]], "relaxed_in": "r²SCAN", "starting_structure": "a calculated one, made by putting other elements into a structure from the Materials Project or the Crystallography Open Database and relaxing it with the learned potential PET-OMat"}, "ground_state": {"method": "r²SCAN", "program": "our DFT code", "energy_above_hull_meV_per_atom": 0, "magnetic_order": "none"}, "run_times": {"this_property": ["Our DFT code, r²SCAN single point with Bader charges (12 atoms, 144 k-points): 13 s on 4 vCPUs (AMD EPYC)."]}}